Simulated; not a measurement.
{"formula": "Sc2Mo4Al3C3", "space_group": "C2/c", "property": "relaxed structure and formation energy", "method": {"name": "r²SCAN", "program": "dft", "known_error": "On alloys and other crystals with few anions or none in our tests, it missed measured formation enthalpies by 0.05 eV per atom and volumes by 1.5% on average. Its competing phases and elements may have used any of our builds. Put on one zero, their energies agreed within 0.13 meV per atom in nine of ten, but about one magnetic run in fifty ended in another state."}, "notes": ["A learned potential took the relaxation's first steps, and DFT finished it. No distortion of lower symmetry was looked for, except any that an order of spins or orbitals brings, so the crystal may be unstable against one.", "The hull is built from a list of measured and predicted phases of these elements, in the same method. Most of those were relaxed by a learned potential and then loosely by DFT, which in a few left the potential's cell as it was.", "In our tests the cohesive energies of 22 transition metals missed by 0.4 eV per atom on average, and a compound carries its elements' errors in proportion.", "The states at the Fermi level are averaged over about 0.1 eV.", "A label such as Mo1 counts that element's sites, in the structure's order.", "The formation energy is relative to hcp Sc (ferromagnetic in r²SCAN, unlike the real metal; the moments lower that metal by about 40 meV per Sc atom), bcc Mo, fcc Al and graphite."], "structure": {"cell": {"a": 9.322, "b": 5.398, "c": 13.916, "beta": 103.6}, "sites": [["Sc", "8f", 0.0414, 0.0809, 0.8893], ["Mo", "8f", 0.1103, 0.4054, 0.0789], ["Mo", "8f", 0.2281, 0.422, 0.4213], ["Al", "4e", 0, 0.4262, 0.25], ["Al", "8f", 0.2436, 0.1557, 0.2515], ["C", "4c", 0.25, 0.25, 0], ["C", "8f", 0.0842, 0.2524, 0.4999]], "relaxed_in": "r²SCAN", "before_relaxation": {"source": "a calculated one from the Open Quantum Materials Database", "space_group": "C2/c", "cell": {"a": 9.357, "b": 5.42, "c": 13.945, "beta": 103.57}, "sites": [["Sc", "8f", 0.0422, 0.0813, 0.8903], ["Mo", "8f", 0.1104, 0.4063, 0.0794], ["Mo", "8f", 0.2275, 0.4214, 0.4208], ["Al", "4e", 0, 0.4289, 0.25], ["Al", "8f", 0.2426, 0.1552, 0.2514], ["C", "4c", 0.25, 0.25, 0], ["C", "8f", 0.0839, 0.2514, 0.5]]}}, "values": {"formation_energy_eV_per_atom": -0.464, "energy_above_hull_meV_per_atom": 0, "cohesive_energy_eV_per_atom": 5.81, "band_gap_eV": 0.0, "states_at_fermi_level_per_eV_per_atom": 0.6, "unenhanced_sommerfeld_coefficient_mJ_per_K2_per_mol_of_atoms": 1.4, "density_g_per_cm3": 5.76, "volume_Å3_per_atom": 14.18, "magnetic_order": "none", "dimensions_of_bonding": 3, "is_polar": false, "nearest_neighbours_Å": {"Mo–C": 2.06, "Sc–C": 2.34, "Al–Al": 2.7}, "neighbours": {"Sc": "3 C (2 at 2.34 and 1 at 2.36 Å), 8 Mo at 3.06 to 3.20 Å, 6 Al at 3.17 to 3.42 Å and 1 Sc at 3.46 Å", "Mo1 and Mo2": "3 C at 2.06 to 2.13 Å, 3 Al at 2.78 to 2.81 Å, 5 Mo at 2.82 to 3.17 Å and 4 Sc at 3.06 to 3.20 Å", "Al1 and Al2": "4 Al at 2.70 Å, 4 Mo at 2.78 to 2.81 Å and 4 Sc at 3.17 to 3.42 Å", "C1": "4 Mo at 2.07 Å and 2 Sc at 2.36 Å [CMo₄Sc₂ octahedron, angles 86 to 94°]", "C2": "4 Mo (2 at 2.06 and 2 at 2.13 Å) and 2 Sc at 2.34 Å [CMo₄Sc₂ octahedron, angles 83 to 98°]"}, "lowest_mixture_of_other_formulas": [{"formula": "Sc2Al2C3", "space_group": "R-3m", "share_of_atoms": 0.51, "formation_energy_eV_per_atom": -0.597, "structure_is_from": "our own calculations"}, {"formula": "Mo3Al", "space_group": "Pm-3n", "share_of_atoms": 0.417, "formation_energy_eV_per_atom": -0.257, "structure_is_from": "the Materials Project"}, {"formula": "Sc2Mo2C3", "space_group": "C2/m", "share_of_atoms": 0.073, "formation_energy_eV_per_atom": -0.527, "structure_is_from": "OQMD"}], "energy_above_that_mixture_meV_per_atom": -14}, "notes_on_the_results": {"notes": ["Through its 3 C, Sc shares edges with 1 Sc and 2 Mo, and corners with 1 Sc (Sc–C–Sc 180°) and 8 Mo. Through its 3 C, each Mo shares edges with 1 Sc and 2 Mo, and corners with 4 Sc and 5 Mo (Mo–C–Mo 94 to 180°). That count leaves out Al.", "Another structure of this formula, one from the Materials Project in space group Cmcm, lies 1 meV per atom below the crystal, which counts as a tie, and has nearly the same volume.", "No lower state came from starting with parallel or opposed spins."]}, "run_times": {"relaxation_and_ground_state": ["The learned potential PET-MAD, first guess at the structure, which DFT may not use (24 atoms): 10 s on 4 vCPUs (AMD EPYC).", "r²SCAN single point, 12 runs: from 8 s (24 atoms, 96 k-points, light settings) to 32 s (48 atoms, 48 k-points, spin-polarised, light settings) on 16 vCPUs, summing to 3.8 min.", "r²SCAN relaxation (24 atoms, 120 k-points, 6 steps): 19 s on 16 vCPUs (AMD EPYC).", "r²SCAN single point with band energies (24 atoms, 144 k-points, bands at 164 k-points): 23 s on 16 vCPUs (AMD EPYC).", "Together these used 73 vCPU-minutes."]}}